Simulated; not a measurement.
{"formula": "K3NaFeCl6", "space_group": "C2/m", "property": "magnetic ordering temperature, exchange couplings and magnons", "method": {"name": "r²SCAN+U+rVV10 (U = 2.5 eV on Fe) fit to collinear orders' energies, with a classical Monte Carlo", "program": "The DFT code and UppASD 6.0.2", "known_error": "On oxides and fluorides with a U it was mostly too low, and came within a quarter of the measured ordering temperature for 7 of 9 in our first test but only 1 of 11 in a second, where it gave 0.1 to 2 times the measured one, and it was far too high for a ferromagnetic iodide."}, "notes": ["These values belong to the calculated collinear order, which may well not be the real one, and another order would have others.", "The couplings are from the energies of collinear orders, with the relaxed crystal held. 14 runs were made, in cells of up to 44 atoms. The k-meshes have 8 to 18 points.", "The model leaves out anisotropy, which can hold a collinear order against a small gain.", "The Curie–Weiss temperature is much rougher than an ordering temperature, and can have the wrong sign where couplings compete.", "A coupling's neighbours are the number of such pairs that an atom of its first site has, on average.", "With the same couplings, quantum spins S would have mean-field and Curie–Weiss temperatures (S + 1)/S times as large as these classical ones.", "With a U the couplings and magnons may still be too strong. Classical spins order too low, which can hide that in the temperature.", "The remaining notes are on the crystal's structure and ground state.", "In our tests on five chlorides and bromides, the gap in r²SCAN with a U was up to 1.5 eV too narrow.", "r²SCAN+U+rVV10 can choose the wrong magnetic order, or give one to a crystal that really has none.", "With a U, an order of the d orbitals can distort a crystal far more than it really does."], "caution": "Some of these results are doubtful; see the notes after them.", "structure": {"cell": {"a": 8.601, "b": 12.633, "c": 6.71, "beta": 121.99}, "sites": [["K", "2a", 0, 0, 0], ["K", "4f", 0.25, 0.25, 0.5], ["Na", "2b", 0, 0.5, 0], ["Fe", "2d", 0, 0.5, 0.5], ["Cl", "4i", 0.2214, 0, 0.5359], ["Cl", "8j", 0.1387, 0.3608, 0.8123]], "relaxed_in": "r²SCAN+U+rVV10 (U = 2.5 eV on Fe)", "starting_structure": "a calculated one from the Materials Project"}, "values": {"neel_temperature_K": null, "mean_field_temperature_K": null, "curie_weiss_temperature_K": -6.2, "model_keeps_the_order": false, "magnon_bandwidth_meV": null, "mean_spins_with_what_they_induce_μB": {"Fe": 4.0}, "chief_couplings": [{"pair": "Fe–Fe", "distance_Å": 6.71, "neighbours": 2, "spins": "opposed", "J_meV": -0.02}, {"pair": "Fe–Fe", "distance_Å": 7.61, "neighbours": 2, "spins": "opposed", "J_meV": 0.0}, {"pair": "Fe–Fe", "distance_Å": 8.53, "neighbours": 4, "spins": "opposed", "J_meV": -0.27}, {"pair": "Fe–Fe", "distance_Å": 8.6, "neighbours": 2, "spins": "parallel", "J_meV": -0.23}]}, "ground_state": {"method": "r²SCAN+U+rVV10", "program": "dft", "energy_above_hull_meV_per_atom": 70, "magnetic_order": "antiferromagnetic"}, "notes_on_the_results": {"notes": ["They are fitted to E = −Σ J e·e over pairs of unit vectors, so a positive J favours parallel spins. There are 5 couplings, out to 8.6 Å, which take in those of longer bonds. Of the couplings, 1 is too small to tell from none, and taken as none. The fit misses the energies by 0.00 meV per spin, where those energies span 1.1 meV per spin.", "All of one atom's couplings add up to: Fe +0.69 meV. In such a sum each counts as positive where it favours this order. In the model, parallel spins lie 1.1 meV per spin above this order, with the structure held.", "Cooled in UppASD, the model ends in a spiral or canted state, 0.43 meV per spin below this order. That gain is 55.6% of the cooled state's energy. In that state the Fe–Fe pairs at 6.71 Å that are opposed in this order have a mean cosine of 0.00, and the Fe–Fe pairs at 8.60 Å that are parallel in this order have a mean cosine of −1.00.", "In a classical Monte Carlo (UppASD) the cooled state orders at 4.3 K, against 6.0 K in mean field. Since that state isn't the collinear order that was calculated, neither of its temperatures is given as a value. The order's stiffness depends on distant couplings, which stand in for all longer ones, so the Monte Carlo's figure is rough.", "The remaining notes are on the crystal's structure and ground state.", "The crystal's relaxation began in space group R-3m with 11 atoms in the primitive cell, and didn't keep that symmetry.", "The crystal lies 70 meV per atom above another structure of this formula, one from the Materials Project in space group C2/c."]}, "run_times": {"this_property": ["r²SCAN+U+rVV10 single point, 14 runs (spin-polarised): from 10 s (22 atoms, 18 k-points) to 57 s (44 atoms, 12 k-points) on 16 vCPUs (AMD EPYC), summing to 6.4 min.", "UppASD, classical Heisenberg Monte Carlo temperature scan with the model's ground state (2 spins and 10 couplings per cell, supercells of some thousands of spins): 27 s on 16 vCPUs (AMD EPYC).", "Together these used 1.8 vCPU-hours."]}}